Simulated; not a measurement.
{"formula": "LaIr4Ge6", "space_group": "I-42m", "property": "electric field gradients and quadrupole couplings", "method": {"name": "r²SCAN", "program": "dft", "known_error": "These runs use's own PAW data, which differ from the ground state's."}, "notes": ["The gradients are for atoms at rest. Vzz is the tensor's principal value of largest size. A coupling is the size of eQVzz/h, for the isotope's tabulated quadrupole moment Q (Stone, IAEA, INDC(NDS)-0833, 2021). A site's number counts its element's sites in the structure's order.", "Spin–orbit coupling is left out, which can move the gradients at and beside Ir. In our tests it moved some heavy elements' by next to nothing, and Bi's in Bi₂Se₃ by over half."], "caution": "Some of these results are doubtful; see the notes after them.", "values": {"sites": {"La": {"Vzz_1e21_V_per_m2": 19.6, "asymmetry": 0.0, "isotope": "139La", "quadrupole_coupling_size_MHz": 97.6, "highest_NQR_line_MHz": 20.9}, "Ir": {"Vzz_1e21_V_per_m2": 9.52, "asymmetry": 0.49, "Vzz_axis": "at right angles to c", "isotope": "191Ir", "quadrupole_coupling_size_MHz": 188, "highest_NQR_line_MHz": 97.7}, "Ge1": {"Vzz_1e21_V_per_m2": 20.2, "asymmetry": 0.4, "isotope": "73Ge", "quadrupole_coupling_size_MHz": 95.8, "highest_NQR_line_MHz": 15.8}, "Ge2": {"Vzz_1e21_V_per_m2": -13.7, "asymmetry": 0.16, "isotope": "73Ge", "quadrupole_coupling_size_MHz": 65.1, "highest_NQR_line_MHz": 10.8}}}, "structure": {"cell": {"a": 6.689, "c": 8.94}, "sites": [["La", "2a", 0, 0, 0], ["Ir", "8i", 0.1817, 0.1817, 0.4115], ["Ge", "4c", 0, 0.5, 0], ["Ge", "8i", 0.1701, 0.1701, 0.693]], "relaxed_in": "r²SCAN", "starting_structure": "a calculated one from the Alexandria database"}, "ground_state": {"method": "r²SCAN", "program": "dft", "energy_above_hull_meV_per_atom": 32, "magnetic_order": "none"}, "notes_on_the_results": {"notes": ["By Löwdin's projections in the DFT code, Ir's d orbitals hold 8.05 electrons, and dxy + dx²−y² − (dxz + dyz)/2 − dz² is +0.08, with z along the axis of Vzz. These counts move charge from anions to cations, so they compare only between sites with like neighbours, and to about 0.03 electron. A positive imbalance makes Vzz more positive, but uneven p orbitals, which aren't counted, often outweigh it.", "The gradient at Ir is less sure than the known error says.", "At La, Ge1 and Ge2, a coarser mesh of k-points may change the gradient by up to a quarter, or by 0.04 × 10²¹ V/m² where it is small."]}, "run_times": {"this_property": ["r²SCAN single point with electric field gradients (11 atoms, 10×10×10 k-mesh): 2.0 min on 4 vCPUs (Intel Xeon).", "r²SCAN single point with electric field gradients on a coarser k-mesh as a check (11 atoms, 432 k-points): 39 s on 4 vCPUs (Intel Xeon).", "r²SCAN single point (11 atoms, 432 k-points): 36 s on 4 vCPUs (AMD EPYC).", "Together these used 13 vCPU-minutes."]}}